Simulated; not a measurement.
{"what": "The least recoil energy that knocks HfCl₄ off a surface, as in sputtering and in the ion step of plasma atomic layer etching", "surface": "amorphous HfO₂ with 6.7 OH per nm², then modified (OH replaced by Cl: 8 in the cell, or 6.7 per nm²)", "kick": "It's given to the group HfCl₄, led by its Hf, with ligands that it shared with its neighbours, along the outward normal. All its atoms get the same velocity, whereas a real collision usually hits one. Of a recoil of the Hf alone, only 56% would be the motion of the group as a whole, so its threshold could be quite different.", "series": "Other records change the material, its ending, the modifier, its coverage, the kicked atoms or the angle.", "method": "Born–Oppenheimer molecular dynamics in plane-wave PAW DFT, with r²SCAN in VASP, a cutoff of 400 eV and no dipole correction. It has Γ alone, Gaussian smearing of 0.08 eV, whose free energy it follows, and the PAW files Cl, H, Hf_pv and O.", "search": "The kicked atoms are given one common velocity, and the rest start still, at 0 K. Velocity Verlet moves them on VASP's forces, with no thermostat and a time step that keeps each move under about 0.1 Å. As bonds stretch, the electrons are solved again from spin-polarised starts, and a lower state is taken. A trial near the threshold then goes back to about where that state became the lower. The energy that it still gains is added to the outward motion of the kicked atoms and their ligands. A trial ends once the leading atom has turned back, or has come clear, with whatever it carries, by 2.5 Å more than the covalent radii's sum and at least 4 Å, or by 0.8 Å less once it's over the whole slab and pulled by under 0.2 eV/Å. One that does neither in 1.6 ps or 700 steps, or that nears the slab's next image, counts as not leaving. One that is clear counts as leaving if it has energy to spare. That is its kinetic energy along the normal, less the binding that remains and the numerical drift of the total energy, of which a hot molecule, or one with atoms that weren't kicked, is charged only its rise's share. The binding comes from the slab and the fragment calculated apart, each neutral and as it stands. Kicks are tried until one that takes it off and one that doesn't lie within 6%. That assumes that a stronger kick never does less, which can fail where the atom runs into others or can take them with it. Where that seemed likely, a weaker kick was tried too.", "limits": "This is one site and one direction, and counts only the first flight. What leaves is taken to be neutral, and the electrons stay in their lowest state that was found. Their total spin is free to change, which a real flight may be too quick for, and would then cost more. There are no vibrations, which would spread the threshold, and no spin–orbit coupling, which would lower it for a heavy open-shell atom. It isn't the ion energy at which sputtering begins, since an ion passes on only part of its energy, and that has to be turned outwards.", "check_against_measurements": "Three thresholds in r²SCAN were checked against electron-beam damage. A threshold's largest part is the energy to free an atom, which was checked by 24 elements' cohesive energies, without zero-point or spin–orbit terms. In r²SCAN those are a mean of 0.36 eV (6%) off, and the differences between elements 0.51 eV (25%), of which 94% have the right sign. The three thresholds meet the marks that were set beforehand, and those differences miss theirs, of 20%. Neither check has a surface of this sort, so it's unchecked.", "slab": "Hf₂₈Cl₈H₆O₅₅, over 119 Å². The slab was cut from a glass that the learned potential PET-MAD-S 1.6 quenched from the melt, and that r²SCAN+rVV10 relaxed to zero stress. Its lower part is held, and carries three split water molecules. That potential placed the water, and annealed the slab, and r²SCAN+rVV10 then chose among several forms. Of the surface before its modification: This is one patch of 1.2 nm² of one glass, whose sites differ from each other and from other patches'. The modified layer is the lowest, in r²SCAN+rVV10 in our DFT code, of those that learned potentials proposed after 10,461 trial structures. A plasma leaves a layer that is less ordered, and often thicker. Its lattice is r²SCAN+rVV10's, from our DFT code. Its free atoms were relaxed in r²SCAN in VASP, to a largest force of 0.04 eV/Å.", "threshold_in_r²SCAN": {"eV": 20.1, "between_eV": [19.66, 20.53], "found": "as the middle of those two kicks, to within 2.2%", "the_Hf_leaves_just_above_it_as": "HfCl₄", "ratio_to_the_frozen_removal_energy": 1.15}, "the_kicked_atoms": {"about": "In r²SCAN, before the kick. Bonds are judged by distance, up to 1.25 times the covalent radii's sum, but none is counted between a compound's cations, and only one for an H on a non-metal. Bader's charges scatter by about 0.1 e between like atoms.", "kicked_mass_Da": 320.3, "depth_of_the_Hf_under_the_highest_atom_Å": 3.66, "bonds_to_the_rest_Å": {"Hf–O": [1.95, 1.97, 2.04], "Cl–Hf": [2.43, 2.51, 2.65, 2.69, 2.76]}, "bonds_within_the_group_Å": {"Hf–Cl": [2.55, 2.59, 2.79, 2.89]}, "in_the_way": "Going straight, a kicked Cl would pass 2.44 Å from Cl 93. They're 3.36 Å apart at rest, and their covalent radii sum to 2.04.", "Bader_charges_e": {"the_kicked_Hf": 2.51, "the_whole_group": -0.16, "mean_of_the_atoms_that_hold_it": {"Hf": 2.55, "O": -1.27}}, "the_slab's_gap_on_these_k_points_eV": 4.23}, "frozen_removal_energy": {"about": "The energy to take the kicked atoms far away with every atom frozen, theirs and the slab's, as single points on the r²SCAN structure. The slab and the free atoms are each neutral, and each the lowest that a few starting spins led to. The other methods start from r²SCAN's electronic states, and only rVV10 has long-range dispersion. Nothing relaxes, so it's more than a desorption energy.", "eV": {"r²SCAN": 17.45, "r²SCAN+rVV10": 18.26, "PBEsol": 16.63, "RPBE": 13.76, "HSE06": 17.18}, "the_methods": "agree that it costs energy", "spread_eV": 4.5, "spread_%_of_r²SCAN's": 25.8, "moments_in_r²SCAN_μB": {"free HfCl₄": 0, "the slab that is left": 0.0}}, "trials_in_r²SCAN": [{"kick_eV": 18.6, "outcome": "the Hf turned back", "kicked_atoms_that_the_Hf_left_behind": ["Cl"], "after_fs": 938, "steps_calculated": 318, "highest_rise_of_the_group's_centre_Å": 6.15, "drift_of_the_total_energy_%_of_the_kick": 9.8}, {"kick_eV": 19.66, "outcome": "the Hf turned back", "kicked_atoms_that_the_Hf_left_behind": ["Cl"], "after_fs": 944, "steps_calculated": 321, "highest_rise_of_the_group's_centre_Å": 5.85, "drift_of_the_total_energy_%_of_the_kick": 8.7}, {"kick_eV": 20.53, "outcome": "HfCl₄ leaves", "after_fs": 420, "steps_calculated": 148, "highest_rise_of_the_group's_centre_Å": 6.77, "binding_that_remains_eV": 0.04, "spare_eV": 2.32, "drift_of_the_total_energy_%_of_the_kick": 4.3}, {"kick_eV": 21.44, "outcome": "HfCl₄ leaves", "after_fs": 377, "steps_calculated": 134, "highest_rise_of_the_group's_centre_Å": 6.88, "binding_that_remains_eV": 0.09, "spare_eV": 3.14, "drift_of_the_total_energy_%_of_the_kick": 3.7}, {"kick_eV": 24.72, "outcome": "HfCl₄ leaves", "after_fs": 195, "steps_calculated": 73, "highest_rise_of_the_group's_centre_Å": 4.89, "kinetic_energy_along_the_normal_eV": 7.31, "binding_that_remains_eV": 0.04, "spare_eV": 6.97, "drift_of_the_total_energy_%_of_the_kick": 1.6}], "the_slowest_flight_that_left": {"about": "In r²SCAN, after the kick of 20.53 eV. The rise, the kinetic energy and the pull are along the normal, for the centre of mass of the kicked atoms with any ligands that hung on them, less any that have broken away. Their moment is that within the PAW spheres, which hold only part of it.", "columns": ["fs", "rise_Å", "kinetic_energy_eV", "the_cell's_potential_energy_eV", "pull_back_eV_per_Å", "moment_μB"], "rows": [[15.72, 0.53, 16.99, 3.06, 9.99, 0.0], [32.71, 1.03, 11.98, 6.31, 9.32, 0.0], [53.45, 1.54, 8.26, 8.02, 4.83, 0.0], [76.31, 2.02, 7.09, 10.08, 1.28, 0.0], [100.31, 2.5, 5.94, 11.13, 3.09, 0.0], [130.31, 3.03, 4.37, 12.42, 2.66, 0.0], [163.31, 3.53, 3.44, 13.04, 1.47, 0.0], [199.31, 4.02, 2.65, 13.55, 1.31, 0.0], [241.31, 4.53, 2.31, 11.97, 0.27, 0.0], [283.29, 5.02, 2.34, 12.21, -0.42, 0.0], [324.61, 5.53, 2.69, 11.93, -0.74, 0.0], [363.4, 6.03, 2.84, 12.14, -0.03, 0.0], [399.4, 6.5, 2.82, 11.18, 0.09, 0.0]], "hardest_pull_eV_per_Å": 10.31, "at_a_rise_of_Å": 0.71, "as_HfCl₄_comes_clear": {"angle_from_the_normal_deg": 15, "kinetic_energy_of_its_sideways_motion_eV": 0.19, "kinetic_energy_of_its_rotation_and_vibration_eV": 2.18, "kinetic_energy_of_the_slab_eV": 6.28, "largest_move_of_an_atom_of_the_slab_Å": 1.73}}, "tests_of_the_method": {"The frozen removal energy in r²SCAN on a shifted 2×2 mesh": {"eV": 17.47, "difference_eV": 0.02, "difference_%": 0.1}}, "structure": {"about": "In Å, with atoms counted from 0.", "cell": [[11.045, 0.0, 0.0], [-0.301, 10.819, 0.0], [0.0, 0.0, 27.6]], "symbols": ["O", "O", "O", "Hf", "Hf", "O", "O", "O", "Hf", "O", "Hf", "Hf", "O", "O", "O", "O", "O", "Hf", "O", "Hf", "Hf", "O", "O", "O", "O", "O", "O", "Hf", "O", "O", "Hf", "O", "Hf", "Hf", "O", "Hf", "O", "O", "O", "Hf", "O", "H", "H", "O", "H", "H", "O", "H", "H", "O", "Hf", "O", "O", "O", "O", "O", "Hf", "Hf", "O", "O", "Hf", "O", "O", "Hf", "O", "O", "O", "O", "Hf", "O", "Hf", "O", "Hf", "O", "O", "O", "O", "Hf", "Hf", "Hf", "Hf", "O", "O", "O", "Hf", "O", "O", "Hf", "O", "Cl", "Cl", "Cl", "Cl", "Cl", "Cl", "Cl", "Cl"], "positions": [[4.261, 1.958, 4.916], [9.528, 8.735, 4.066], [10.165, 4.413, 4.75], [1.026, 4.792, 4.981], [-0.088, 9.996, 4.558], [4.146, 7.474, 2.655], [6.901, 8.256, 4.61], [1.971, 3.436, 3.627], [3.057, 7.979, 4.209], [5.046, 4.194, 6.951], [2.333, 1.742, 4.914], [5.618, 2.347, 6.356], [9.872, 0.572, 5.287], [7.57, 2.533, 5.751], [1.544, 9.102, 3.87], [0.983, 5.385, 6.872], [2.018, 6.307, 4.3], [8.725, 8.243, 5.782], [9.403, 6.454, 6.39], [8.717, 4.309, 6.109], [5.617, 9.168, 6.042], [10.53, 9.066, 6.431], [4.279, 2.08, 8.061], [5.564, 0.263, 6.567], [1.72, 0.124, 5.932], [3.958, 7.954, 6.117], [6.887, 7.56, 6.973], [8.797, 1.012, 6.78], [7.66, 9.826, 6.836], [9.74, 2.813, 7.216], [-0.152, 6.857, 7.828], [7.726, 4.499, 7.956], [0.732, 10.249, 7.7], [0.517, 3.438, 7.92], [1.548, 3.061, 6.13], [6.206, 5.764, 7.69], [1.466, 8.172, 7.661], [6.846, 1.814, 8.203], [5.192, 9.052, 8.168], [3.387, 7.977, 8.179], [6.962, 5.309, 5.578], [6.879, 6.044, 4.958], [6.892, 8.544, 3.691], [1.034, 0.885, 3.479], [0.503, 1.544, 3.021], [2.618, 3.776, 3.006], [4.565, 9.685, 4.312], [4.377, 10.627, 4.22], [3.936, 6.808, 2.0], [4.163, 6.149, 8.362], [4.048, 3.942, 8.829], [9.347, 8.078, 8.73], [9.978, 0.183, 8.252], [10.31, 5.095, 8.643], [5.802, 4.347, 9.612], [2.819, 10.208, 8.564], [5.228, 0.347, 8.638], [7.327, 8.687, 8.722], [0.989, 1.473, 8.316], [3.817, 2.881, 10.759], [7.441, 3.189, 9.582], [-0.012, 3.156, 10.024], [0.395, 6.936, 9.995], [4.667, 5.384, 13.249], [6.722, 6.856, 9.392], [0.454, 9.841, 9.738], [4.47, 0.245, 10.552], [6.7, 10.439, 9.504], [10.77, 1.071, 9.993], [8.319, 4.702, 10.763], [10.327, 5.129, 10.623], [8.841, 1.774, 10.223], [2.335, 10.194, 10.608], [2.095, 4.076, 9.239], [6.483, 1.847, 10.922], [7.862, 8.626, 10.828], [2.921, 8.166, 10.272], [9.992, 8.552, 10.629], [7.474, 6.543, 11.2], [7.896, 0.238, 11.122], [4.808, 1.696, 11.953], [1.67, 1.164, 10.899], [9.527, 10.473, 11.223], [0.979, 5.053, 11.714], [1.806, 3.202, 11.177], [9.459, 6.795, 11.581], [3.597, 5.52, 11.531], [2.092, 6.734, 11.442], [6.161, 6.4, 12.602], [3.127, 10.719, 13.124], [2.938, 7.161, 13.761], [6.741, -0.015, 13.241], [3.038, 3.176, 13.522], [4.888, 5.461, 15.616], [-0.196, 2.51, 12.74], [0.711, 8.758, 12.473], [6.209, 3.405, 13.306]], "held_atoms": [0, 1, 2, 3, 4, 5, 6, 7, 8, 9, 10, 11, 12, 13, 14, 15, 16, 17, 18, 19, 20, 21, 22, 23, 24, 25, 26, 27, 28, 29, 30, 31, 32, 33, 34, 35, 36, 37, 38, 39, 40, 41, 42, 43, 44, 45, 46, 47, 48], "kicked_atoms": [80, 89, 96, 92, 91], "direction_of_the_kick": [0, 0, 1], "moves_of_over_0.2_Å_by_the_end_of_the_trial_at_20.53_eV": {"O 49": [0.21, 0.05, 0.03], "O 51": [0.15, 0.14, -0.04], "O 52": [0.19, -0.26, 0.03], "O 54": [-0.22, -0.65, 0.19], "O 59": [-0.16, 0.53, 1.54], "Hf 60": [-0.02, -0.14, 0.2], "O 61": [-0.04, -0.03, 0.26], "Hf 63": [0.0, -0.18, -0.42], "O 71": [0.12, -0.23, -0.47], "O 74": [0.79, 0.12, 0.56], "Hf 77": [0.28, 0.09, -0.14], "Hf 79": [0.15, 0.09, -0.1], "Hf 80": [-0.05, 1.22, 7.38], "O 81": [0.12, 0.02, 0.22], "O 82": [0.27, 0.17, 0.1], "Hf 84": [0.11, -0.21, 0.81], "O 85": [0.17, 0.03, -0.21], "O 86": [0.16, 0.32, -0.31], "O 88": [0.25, -0.21, 0.01], "Cl 89": [1.68, 1.44, 7.71], "Cl 90": [-0.01, -0.24, 0.0], "Cl 91": [-3.88, 1.84, 5.27], "Cl 92": [0.9, 1.76, 6.12], "Cl 93": [-0.15, -1.28, -0.61], "Cl 94": [1.04, 0.55, 1.27], "Cl 95": [0.16, 0.33, 0.04], "Cl 96": [0.55, 0.07, 4.93]}}, "run_times": ["r²SCAN relaxation in VASP (97 atoms): 701 s on 16 vCPUs (AMD EPYC).", "single point in VASP (r²SCAN), 7 runs (92 to 97 atoms): 378 to 884 s each on 16 vCPUs (AMD EPYC, Intel Xeon).", "single points of a free atom or molecule in VASP, in several spin states (r²SCAN), 4 runs (5 atoms): 141 to 571 s each on 16 vCPUs (AMD EPYC, Intel Xeon).", "a leg of a r²SCAN trajectory in VASP, 24 runs (97 atoms): 838 to 4,912 s each on 16 vCPUs (AMD EPYC, Intel Xeon).", "single points in VASP (r²SCAN, r²SCAN+rVV10, PBEsol, RPBE), 2 runs (92 to 97 atoms): 340 to 461 s each on 16 vCPUs (AMD EPYC, Intel Xeon).", "single points of a free atom or molecule in VASP, in several spin states (r²SCAN, r²SCAN+rVV10, PBEsol, RPBE) (5 atoms): 321 s on 16 vCPUs (AMD EPYC).", "r²SCAN single point in VASP, with Bader's charges by critic2 (97 atoms): 136 s on 16 vCPUs (AMD EPYC).", "single points in VASP (r²SCAN, HSE06), 2 runs (92 to 97 atoms): 1,163 to 1,170 s each on 16 vCPUs (AMD EPYC, Intel Xeon).", "single points of a free atom or molecule in VASP, in several spin states (r²SCAN, HSE06) (5 atoms): 289 s on 16 vCPUs (AMD EPYC)."]}